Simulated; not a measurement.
{"formula": "Y2CrPt3Si4", "space_group": "P-4m2", "property": "relaxed structure and formation energy", "method": {"name": "r²SCAN", "program": "dft", "known_error": "On magnetic metals in our tests, it missed measured formation enthalpies by 0.08 eV per atom and volumes by 2% on average. Its competing phases and elements may have used any of our builds. Put on one zero, their energies agreed within 0.13 meV per atom in nine of ten, but about one magnetic run in fifty ended in another state."}, "notes": ["A learned potential took the relaxation's first steps, and DFT finished it. No distortion of lower symmetry was looked for, except any that an order of spins or orbitals brings, so the crystal may be unstable against one.", "The values with spin–orbit coupling rest on a further run, with no atom moved and the spins started along c. All the others leave it out.", "The hull is built from a list of measured and predicted phases of these elements, in the same method. Most of those were relaxed by a learned potential and then loosely by DFT, which in a few left the potential's cell as it was.", "In our tests the cohesive energies of 22 transition metals missed by 0.4 eV per atom on average, and a compound carries its elements' errors in proportion.", "The states at the Fermi level are averaged over about 0.1 eV.", "A label such as Pt1 counts that element's sites, in the structure's order.", "Our list of phases has no other structure of this formula, so none was compared.", "r²SCAN puts the magnetic metals Cr, Fe and Co too low in energy beside many of their compounds, so one that has been made can seem unstable, most of all where that element is among its competing phases. In our tests, the formation energies of CoSb, Co₂P, Zr₂Co, HfCo₂, FeGe, FeSi and Cr₃Si lay about 0.1 to 0.2 eV per atom above measured ones, but those of Pt's alloys with Cr or Fe (CrPt₃, FePt, FePt₃ and Fe₃Pt) lay about as far below.", "r²SCAN can give a metal moments that are too large, or that the real one lacks, and can choose the wrong order."], "structure": {"cell": {"a": 4.081, "c": 10.244}, "sites": [["Y", "2g", 0, 0.5, 0.2501], ["Cr", "1a", 0, 0, 0], ["Pt", "1b", 0.5, 0.5, 0], ["Pt", "2g", 0, 0.5, 0.6262], ["Si", "1c", 0.5, 0.5, 0.5], ["Si", "1d", 0, 0, 0.5], ["Si", "2g", 0, 0.5, 0.862]], "relaxed_in": "r²SCAN", "before_relaxation": {"source": "a calculated one from the Alexandria database", "space_group": "P-4m2", "cell": {"a": 4.107, "c": 10.201}, "sites": [["Y", "2g", 0, 0.5, 0.2498], ["Cr", "1a", 0, 0, 0], ["Pt", "1b", 0.5, 0.5, 0], ["Pt", "2g", 0, 0.5, 0.6272], ["Si", "1c", 0.5, 0.5, 0.5], ["Si", "1d", 0, 0, 0.5], ["Si", "2g", 0, 0.5, 0.8652]]}}, "values": {"formation_energy_eV_per_atom": -1.046, "energy_above_hull_meV_per_atom": 0, "cohesive_energy_eV_per_atom": 5.79, "band_gap_eV": 0.0, "states_at_fermi_level_per_eV_per_atom": 0.29, "unenhanced_sommerfeld_coefficient_mJ_per_K2_per_mol_of_atoms": 0.67, "density_g_per_cm3": 9.03, "volume_Å3_per_atom": 17.06, "magnetic_order": "antiferromagnetic", "kind_of_order_is_decided_in_this_method": true, "net_moment_μB_per_formula_unit": 0.0, "formation_energy_with_spin_orbit_eV_per_atom": -1.042, "band_gap_with_spin_orbit_eV": 0.0, "states_at_fermi_level_with_spin_orbit_per_eV_per_atom": 0.3, "dimensions_of_bonding": 3, "is_polar": false, "nearest_neighbours_Å": {"Pt–Si": 2.42, "Cr–Si": 2.48, "Y–Si": 3.11}, "neighbours": {"Y": "8 Si (4 at 3.11 and 4 at 3.27 Å), 6 Pt (4 at 3.15 and 2 at 3.28 Å) and 2 Cr at 3.28 Å", "Cr": "4 Si at 2.48 Å, 4 Pt at 2.89 Å and 4 Y at 3.28 Å", "Pt1": "4 Si at 2.48 Å, 4 Cr at 2.89 Å and 4 Y at 3.28 Å", "Pt2": "5 Si at 2.42 Å and 4 Y at 3.15 Å", "Si1 and Si2": "4 Pt at 2.42 Å, 4 Si at 2.89 Å and 4 Y at 3.27 Å", "Si3": "3 Pt (1 at 2.42 and 2 at 2.48 Å), 2 Cr at 2.48 Å and 4 Y at 3.11 Å"}, "shortest_distances_of_other_pairs_Å": {"Pt–Pt": 3.87}, "lowest_mixture_of_other_formulas": [{"formula": "YPt2Si2", "space_group": "P4/nmm", "share_of_atoms": 0.6, "formation_energy_eV_per_atom": -1.167, "structure_is_from": "the Materials Project"}, {"formula": "Cr5Si3", "space_group": "P6_3/mcm", "share_of_atoms": 0.16, "formation_energy_eV_per_atom": -0.216, "structure_is_by_analogy": true}, {"formula": "Y2PtSi3", "space_group": "P6/mmm", "share_of_atoms": 0.12, "formation_energy_eV_per_atom": -1.089, "structure_is_by_analogy": true}, {"formula": "YPtSi", "space_group": "Pmmn", "share_of_atoms": 0.12, "formation_energy_eV_per_atom": -1.292, "structure_is_by_analogy": true}], "energy_above_that_mixture_meV_per_atom": -26}, "notes_on_the_results": {"notes": ["The formation energy is relative to hcp Y (ferromagnetic in r²SCAN, unlike the real metal; the moments lower that metal by about 40 meV per Y atom), antiferromagnetic bcc Cr, fcc Pt and diamond Si.", "The Cr₅Si₃ in the mixture lies 29 meV per atom below a measured form, which is in space group I4/mcm (COD 1527284)."]}, "run_times": {"relaxation_and_ground_state": ["The learned potential PET-OMat, first guess at the structure, which DFT may not use (10 atoms): 9 s on 4 vCPUs (AMD EPYC).", "r²SCAN single point, 3 runs (10 atoms): from 13 s (256 k-points, light settings) to 22 s (256 k-points, spin-polarised, light settings) on 4 vCPUs (AMD EPYC), summing to 49 s.", "r²SCAN single point, 8 runs (spin-polarised): from 15 s (20 atoms, 128 k-points, light settings) to 51 s (20 atoms, 288 k-points) on 16 vCPUs, summing to 3.0 min.", "r²SCAN relaxation, 3 runs (spin-polarised): from 15 s (10 atoms, 256 k-points, 5 steps) to 45 s (20 atoms, 288 k-points, 4 steps) on 16 vCPUs (AMD EPYC), summing to 98 s.", "r²SCAN single point with band energies (20 atoms, 288 k-points, bands at 96 k-points, spin-polarised): 41 s on 16 vCPUs (AMD EPYC).", "r²SCAN single point with density of states (20 atoms, 50 k-points, 400-point k-mesh for the density of states, spin-polarised): 24 s on 16 vCPUs (AMD EPYC).", "r²SCAN+SOC single point with density of states (20 atoms, 50 k-points, 400-point k-mesh for the density of states): 57 s on 16 vCPUs (AMD EPYC).", "Together these used 1.8 vCPU-hours."]}}